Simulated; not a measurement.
{"formula": "Hf2MnCo2Al5", "space_group": "P4/mbm", "property": "magnetic ground state among collinear orders", "method": {"name": "r²SCAN", "program": "dft", "known_error": "On metals of V to Ni other than oxides and halides in our tests, it told rightly whether a magnet has a net moment or is an antiferromagnet in 82 of 96, made strong magnets' net moments 14% too large on average, and gave moments to 13 of 22 that have no magnetic order. Its competing phases and elements may have used any of our builds. Put on one zero, their energies agreed within 0.13 meV per atom in nine of ten, but about one magnetic run in fifty ended in another state."}, "notes": ["The moments are spins alone, and a site's is that within a sphere whose radius is about 0.4 of its atom's shortest bond.", "The values with spin–orbit coupling rest on a further run, with no atom moved and the spins started along c. All the others leave it out.", "r²SCAN puts the magnetic metals Cr, Fe and Co too low in energy beside many of their compounds, so one that has been made can seem unstable, most of all where that element is among its competing phases.", "Plain r²SCAN's moments in the antiferromagnetic metals that we tested were about right where the measured ones are large, but 1 to 2 μB too high where those are about 2 μB or less. Plain r²SCAN also gives moments, small or large, to many metals that have no magnetic order."], "caution": "Some of these results are doubtful; see the notes after them.", "structure": {"cell": {"a": 8.781, "c": 3.936}, "sites": [["Hf", "4g", 0.1765, 0.6765, 0], ["Mn", "2a", 0, 0, 0], ["Co", "4g", 0.3832, 0.8832, 0], ["Al", "2c", 0, 0.5, 0.5], ["Al", "8j", 0.0661, 0.2101, 0.5]], "relaxed_in": "r²SCAN", "starting_structure": "a calculated one from the Alexandria database"}, "values": {"magnetic_order": "antiferromagnetic", "kind_of_order_is_decided_in_this_method": true, "net_moment_μB_per_formula_unit": 0.0, "site_moments_μB": {"Mn": [3.64, -3.64]}, "with_spin_orbit": {"sizes_of_spin_moments_μB": {"Mn": 3.63}}, "without_it_on_the_same_k_points": {"sizes_of_spin_moments_μB": {"Mn": 3.63}}, "list_of_orders": [{"order": "the ground state's order (spins opposed in none of the Mn–Mn pairs at 3.94 Å and all at 6.21 Å)", "energy_meV_per_magnetic_atom": -60}, {"order": "spins opposed in none of the Mn–Mn pairs at 3.94 Å and half at 6.21 Å", "energy_meV_per_magnetic_atom": -48}, {"order": "spins opposed in all of the Mn–Mn pairs at 3.94 Å and all at 6.21 Å", "energy_meV_per_magnetic_atom": -42}, {"order": "spins opposed in all of the Mn–Mn pairs at 3.94 Å and half at 6.21 Å", "energy_meV_per_magnetic_atom": -33}, {"order": "parallel spins", "energy_meV_per_magnetic_atom": 0}]}, "ground_state": {"method": "r²SCAN", "program": "dft", "energy_above_hull_meV_per_atom": 51}, "notes_on_the_results": {"notes": ["By their coarse meshes of k-points, the list's energies can be several meV off.", "Spins are parallel out to 3.94 Å, and opposed in all of the Mn–Mn pairs at 6.21 Å and in all at 7.35 Å. The spins form alternating (100) layers, 4.4 Å apart.", "This is the lowest state found from six collinear starts. The list's distances and energies, per Mn, are from rougher runs with fewer k-points, on the structure relaxed from parallel spins. With the two compared states relaxed and with the full k-points, this state lies 65 meV per Mn below parallel spins. The list leaves out further states, from −23 up."]}}